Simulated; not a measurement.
{"formula": "C13H10N4", "space_group": "Cc", "property": "spin–orbit splittings at the band edges", "method": {"name": "r²SCAN with spin–orbit coupling", "program": "dft", "known_error": "In our tests on 11 semiconductors with no atom heavier than tellurium, r²SCAN's split-off energies were typically 5% under the measured ones (in Carrier and Wei, arXiv:cond-mat/0403409), while its gaps are usually too narrow, and its spin splittings have had only one test against measurement (Sakano et al., arXiv:1205.3005)."}, "notes": ["The bands, and so the gap, were made self-consistent with spin–orbit coupling, with no atom moved.", "Coordinates of k are in the reciprocal axes of the conventional cell."], "caution": "The crystal's structure or ground state is in some doubt; see the notes after the results.", "structure": {"cell": {"a": 11.306, "b": 12.069, "c": 7.854, "beta": 90.07}, "sites": [["C", "4a", 0, 0.0938, 0], ["C", "4a", 0.0175, 0.3157, 0.0932], ["C", "4a", 0.0513, 0.1213, 0.1542], ["C", "4a", 0.0603, 0.2329, 0.2013], ["C", "4a", 0.1355, 0.3777, 0.4122], ["C", "4a", 0.1797, 0.3603, 0.5945], ["C", "4a", 0.1881, 0.2359, 0.6042], ["C", "4a", 0.2332, 0.168, 0.7325], ["C", "4a", 0.2821, 0.2014, 0.8857], ["C", "4a", 0.29, 0.3125, 0.9412], ["C", "4a", 0.3289, 0.1225, 1.0001], ["C", "4a", 0.457, 0.3242, 0.3913], ["C", "4a", 0.4656, 0.2134, 0.4393], ["H", "4a", 0.0221, 0.4021, 0.1291], ["H", "4a", 0.0554, 0.4277, 0.405], ["H", "4a", 0.0851, 0.058, 0.2386], ["H", "4a", 0.1167, 0.3915, 0.6886], ["H", "4a", 0.2024, 0.413, 0.3278], ["H", "4a", 0.2332, 0.0798, 0.7063], ["H", "4a", 0.2642, 0.4012, 0.6163], ["H", "4a", 0.417, 0.3469, 0.2706], ["H", "4a", 0.4305, 0.1488, 0.3579], ["H", "4a", 0.4924, 0.4927, 0.4657], ["N", "4a", 0.1101, 0.2625, 0.3572], ["N", "4a", 0.1452, 0.187, 0.4665], ["N", "4a", 0.2975, 0.4022, 0.9932], ["N", "4a", 0.3701, 0.0597, 0.0953]], "relaxed_in": "r²SCAN+rVV10", "starting_structure": "a measured one from the Crystallography Open Database"}, "values": {"r²SCAN_gap_without_the_coupling_eV": 1.46, "r²SCAN_gap_with_the_coupling_eV": 1.47, "valence_top_at": "zone-boundary point k = (0.5, 0.5, −0.5)", "conduction_bottom_at": "zone-boundary point k = (0.5, 0.5, −0.5)", "valence_spin_splitting_meV": 0, "valence_spin_splitting_coefficient_α_eV_Å": "under 0.05", "conduction_spin_splitting_meV": 0, "conduction_spin_splitting_coefficient_α_eV_Å": "under 0.05"}, "ground_state": {"method": "r²SCAN+rVV10", "program": "dft", "energy_above_hull_meV_per_atom": 296, "magnetic_order": "none"}, "notes_on_the_results": {"notes": ["Without the coupling, neither edge is a threefold level that lies clear of the other bands, so no split-off energy is given.", "Spins at the valence edge: the band's two branches lie within 1 meV of each other. Near the zone-boundary point k = (0.5, 0.5, −0.5) they have no splitting that is linear in k, or one with a coefficient under 0.05 eV Å.", "Spins at the conduction edge: the band's two branches lie within 1 meV of each other. Near the zone-boundary point k = (0.5, 0.5, −0.5) they have no splitting that is linear in k, or one with a coefficient under 0.05 eV Å.", "The remaining notes are on the crystal's structure and ground state.", "In our tests on crystals of molecules, so narrow a gap in r²SCAN+rVV10 was typically 25 to 40% narrower than HSE06's, which may itself be too narrow."]}, "run_times": {"this_property": ["r²SCAN single point (54 atoms, 16 k-points): 19 s on 4 vCPUs (Intel Xeon).", "r²SCAN single point (54 atoms, 80 k-points): 19 s on 16 vCPUs (Intel Xeon).", "r²SCAN single point with band energies, 2 runs (54 atoms, 16 k-points): 26 s (bands at 25 k-points) and 43 s (bands at 52 k-points) on 16 vCPUs (Intel Xeon).", "r²SCAN+SOC single point with band energies (54 atoms, 16 k-points, with a search for the band edges over many further k-points): 90 s on 16 vCPUs (Intel Xeon).", "Together these used 49 vCPU-minutes."]}}